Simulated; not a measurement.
{"formula": "RbCaMnCl5", "space_group": "C2/c", "property": "refractive index and optical absorption", "method": {"name": "r²SCAN+U+rVV10 by independent particles, moved to HSE06's gap, without excitons, local fields, phonons or spin–orbit coupling", "program": "dft", "known_error": "We have no test on magnets, and in our tests on 54 other crystals with direct gaps over 1.2 eV, it missed the refractive index measured below the gap by 3% on average."}, "notes": ["In a magnet one shift for all transitions is crude, and those within an ion's own shell, which colour many such crystals, are missing.", "The onsets share the error of HSE06's gap. We have no test on such salts of divalent manganese, and in our tests on ten ionic halides without moments, to which it gave 4 to 6 eV, HSE06 was 1.1 to 2.6 eV narrower than the measured band gap.", "The remaining notes are on the crystal's structure and ground state.", "In our tests on five chlorides and bromides, the gap in r²SCAN with a U was up to 1.5 eV too narrow.", "r²SCAN+U+rVV10 can choose the wrong magnetic order, or give one to a crystal that really has none."], "caution": "The crystal's structure or ground state is in some doubt; see the notes after the results.", "structure": {"cell": {"a": 8.853, "b": 12.116, "c": 9.656, "beta": 111.88}, "sites": [["Rb", "4e", 0, 0.3462, 0.25], ["Ca", "4a", 0, 0, 0], ["Mn", "4e", 0, 0.684, 0.25], ["Cl", "4e", 0, 0.0844, 0.25], ["Cl", "8f", 0.116, 0.2062, 0.6126], ["Cl", "8f", 0.1817, 0.4305, 0.9409]], "relaxed_in": "r²SCAN+U+rVV10 (U = 1.7 eV on Mn)", "starting_structure": "a calculated one from the Alexandria database"}, "values": {"refractive_index_at_long_wavelengths": 1.63, "electronic_permittivity": 2.65, "refractive_index_at_589_nm": 1.65, "refractive_index_at_589_nm_by_polarisation": {"at 11° from a": 1.64, "along b": 1.65, "at 11° from c": 1.66}, "birefringence_at_long_wavelengths": 0.02, "birefringence_at_589_nm": 0.022, "abbe_number": 44, "onset_of_direct_absorption_at_1_per_μm_eV": 5.89, "onset_above_band_gap_eV": 0.22, "onset_of_direct_absorption_at_10_per_μm_eV": 6.75, "direct_absorption_at_589_nm_per_μm": 0, "efficiency_of_an_ideal_solar_cell_0.5_μm_thick_by_direct_absorption_percent": 0.0}, "ground_state": {"method": "r²SCAN+U+rVV10", "program": "dft", "energy_above_hull_meV_per_atom": 55, "magnetic_order": "ferromagnetic", "kind_of_order_is_decided_in_this_method": false}, "notes_on_the_results": {"notes": ["Every transition is moved up by 0.84 eV, which makes the least direct gap 5.67 eV, as in HSE06. That is also its band gap.", "The transition across r²SCAN+U+rVV10's least direct gap, at Γ, is allowed: its Kane energy 2|p|²/m is 1.22 eV, as a mean over polarisations.", "Some polarisation reaches 1 per μm at 5.75 eV, and at 5.94 eV all of them do, a spread of 0.20 eV. The first polarisation lies at 6° from a and the last at 4° from c, 79° apart.", "Up to 13 eV, the mean ε₂, smoothed by 0.1 eV, has peaks of 2.1 at 7.2 eV, 3.0 at 8.4 eV and 3.3 at 10.3 eV.", "The remaining notes are on the crystal's structure and ground state.", "The magnetic order is undecided, since the lowest states are too close to rank with confidence.", "The gap depends on the order: in r²SCAN+U+rVV10 and on the same k-points, another state, with opposed spins and no net moment, has a gap that is 0.25 eV wider."]}, "run_times": {"this_property": ["HSE06 single point with band energies (16 atoms, 18 k-points, bands at 5 k-points, spin-polarised): 39 s on 16 vCPUs (Intel Xeon).", "r²SCAN+U+rVV10 single point with independent-particle optics (16 atoms, 96 k-points, 48-point k-mesh for the optics, 179 bands, k·p interpolation between the k-points, spin-polarised): 2.2 min on 16 vCPUs (Intel Xeon).", "r²SCAN+U+rVV10 single point with independent-particle optics (16 atoms, 96 k-points, 1 k-point for the optics, 67 empty bands, spin-polarised): 87 s on 16 vCPUs (Intel Xeon).", "Together these used 69 vCPU-minutes."]}}